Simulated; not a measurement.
{"formula": "NaRa2PuO6", "space_group": "Fm-3m", "property": "magnetic ordering temperature, exchange couplings and magnons", "method": {"name": "r²SCAN+U (U = 1 eV on Pu) fit to collinear orders' energies, with a classical Monte Carlo", "program": "The DFT code and UppASD 6.0.2", "known_error": "Our tests had too few crystals with such spins to give its error."}, "notes": ["These values belong to the calculated collinear order, which may well not be the real one, and another order would have others.", "The couplings are from the energies of collinear orders, with the relaxed crystal held. 10 runs were made, in cells of up to 40 atoms. The k-meshes have 16 to 36 points.", "The Curie–Weiss temperature is much rougher than an ordering temperature, and can have the wrong sign where couplings compete.", "With the same couplings, quantum spins S would have mean-field and Curie–Weiss temperatures (S + 1)/S times as large as these classical ones.", "With a U the couplings and magnons may still be too strong. Classical spins order too low, which can hide that in the temperature.", "The remaining notes are on the crystal's structure and ground state.", "Nearly all the compounds of Ra from which the hull is built are copies of like elements' compounds, so a missing competing phase is likelier than usual.", "With spin–orbit coupling a gap in r²SCAN+U is usually too narrow, so it needn't be nearer the real one than the gap without.", "r²SCAN+U can choose the wrong magnetic order, or give one to a crystal that really has none."], "caution": "Some of these results are doubtful; see the notes after them.", "values": {"neel_temperature_K": null}, "structure": {"cell": {"a": 8.655}, "sites": [["Na", "4a", 0, 0, 0], ["Ra", "8c", 0.25, 0.25, 0.25], ["Pu", "4b", 0.5, 0.5, 0.5], ["O", "24e", 0.269, 0, 0]], "relaxed_in": "r²SCAN+U (U = 1 eV on Pu)", "starting_structure": "a guess, made by putting other elements into another crystal's structure, with its cell estimated from like compounds, by learned potentials and a fit to DFT's volumes"}, "ground_state": {"method": "r²SCAN+U", "program": "dft", "energy_above_hull_meV_per_atom": 0, "magnetic_order": "antiferromagnetic"}, "notes_on_the_results": {"notes": ["Because of the f moments of Pu, none of the figures below is given as a value.", "They are fitted to E = −Σ J e·e over pairs of unit vectors, so a positive J favours parallel spins. There are 2 couplings, out to 8.7 Å, which take in those of longer bonds. The fit misses the energies by 0.00 meV per spin, where those energies span 0.96 meV per spin. The spins are Pu 1.0 μB, by the orders' net moments. Spin–orbit coupling is left out, and the functional describes the f moments of Pu badly, so what follows may be far from the truth.", "The chief couplings in meV, each with the first atom's number of such neighbours and how their spins lie: Pu–Pu −0.12 (12 at 6.12 Å, 67% opposed), −0.01 (6 at 8.65 Å, parallel).", "All of one atom's couplings add up to: Pu +0.43 meV. In such a sum each counts as positive where it favours this order. In the model, parallel spins lie 0.95 meV per spin above this order, with the structure held.", "Cooled in UppASD, the model ends in another collinear order, 0.01 meV per spin below this order. That gain is 5.7% of the cooled state's energy. In that state the Pu–Pu pairs at 6.12 Å that are opposed in this order have a mean cosine of −0.50, and the Pu–Pu pairs at 6.12 Å that are parallel in this order have a mean cosine of 0.00.", "In a classical Monte Carlo (UppASD) the cooled state orders at 0.64 K, against 1.8 K in mean field. That state isn't the collinear order that was calculated. The Curie–Weiss temperature is −5.6 K for these classical spins.", "The remaining notes are on the crystal's structure and ground state.", "The ground state's moments on plutonium are the spins alone, without the orbital moments that spin–orbit coupling brings. The real moments on plutonium, and their order, may be quite different, or they may vanish."]}, "run_times": {"this_property": ["r²SCAN+U single point, 6 runs (spin-polarised): from 36 s (20 atoms, 36 k-points) to 2.7 min (40 atoms, 16 k-points) on 4 vCPUs (Intel Xeon), summing to 8.6 min.", "r²SCAN+U single point, 4 runs (40 atoms, spin-polarised): from 50 s to 65 s (both of those: 16 k-points) on 16 vCPUs (Intel Xeon), summing to 3.9 min.", "UppASD, classical Heisenberg Monte Carlo temperature scan with the model's ground state (2 spins and 18 couplings per cell, supercells of some thousands of spins): 58 s on 16 vCPUs (AMD EPYC).", "Together these used 1.9 vCPU-hours."]}}